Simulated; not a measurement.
{"formula": "Ca6AuZn5", "space_group": "Cmmm", "property": "Bader charges", "method": {"name": "r²SCAN, with Bader's analysis of the density", "program": "our DFT code", "known_error": "In our tests on over 100 crystals, our DFT code's and VASP's mean charges of an element differed by 0.01 e in the median, and by about 0.3 e at most, in perchlorates, where our DFT code's match a calculation with all the electrons."}, "notes": ["Sites are numbered by element in the order of the structure's list, and are given only where an element's atoms differ by 0.05 e or more.", "A Bader charge is not an oxidation state: in a salt it's usually smaller, and in an alloy it also counts how the atoms share the space.", "Our own script averages the atoms' charges, and gives any maximum of the density on a bond between two like atoms of a non-metal or metalloid to those atoms.", "Electrons between the atoms, as in an electride, count as an atom's unless the density has a maximum there.", "The values leave out spin–orbit coupling."], "structure": {"cell": {"a": 5.148, "b": 15.485, "c": 7.28}, "sites": [["Ca", "4k", 0, 0, 0.245], ["Ca", "8n", 0, 0.3358, 0.2487], ["Au", "2b", 0.5, 0, 0], ["Zn", "2c", 0.5, 0, 0.5], ["Zn", "4i", 0, 0.1745, 0], ["Zn", "4j", 0, 0.1667, 0.5]], "relaxed_in": "r²SCAN", "starting_structure": "a calculated one from the Alexandria database"}, "values": {"mean_charges_e": {"Ca": 1.31, "Au": -1.74, "Zn": -1.22}, "charges_of_unlike_sites_e": {"Zn1": -1.19, "Zn2": -1.19, "Zn3": -1.26}, "mean_basin_volumes_Å3": {"Ca": 15.1, "Au": 37.6, "Zn": 32.4}}, "ground_state": {"method": "r²SCAN", "program": "our DFT code", "energy_above_hull_meV_per_atom": 45, "magnetic_order": "none"}, "run_times": {"this_property": ["Our DFT code, r²SCAN single point with Bader charges (12 atoms, 320 k-points): 18 s on 16 vCPUs (AMD EPYC)."]}}